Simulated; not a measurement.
{"formula": "Tb5Ni2In4", "space_group": "Pbam", "property": "orbital make-up of the electronic states", "method": {"name": "r²SCAN, with Löwdin's projections of the states", "program": "our DFT code", "known_error": "In our tests on 61 crystals, our DFT code and VASP agreed within 0.05 eV on a centre and 1 point on a share nine times in ten, but another choice of orbitals often changes a share by 10 to 60% of itself, and typically moves a centre by 0.1 eV, or by 0.3 for an early metal's d and 0.7 for a metal's p."}, "notes": ["Our DFT code projects the states on free atoms' orbitals, made orthogonal by Löwdin's method, and our own script averages over energy, so counts and shares are approximate.", "A shell's centre is the mean energy of the middle 80% of its filled states, over all its element's atoms, and its marks are the means around their 10% and 90% points. Its count includes its share of the bonds, so a formally empty shell has one too.", "Energies are from the Fermi level, and states are counted down to −12 eV, or −17 for Tb 5d, In 5s and In 5p. A shell may have gaps between its marks, so its centre is a mean and needn't be a level. Weight in a distant band can pull a mark far out, and the centre too.", "Densities of states are of both spins, and are converged to about 5%, except beside narrow peaks and in dips. Those at the Fermi level are averaged over about 0.1 eV, so beside a steep edge they take in its tail.", "The rest of the states lies in shells that aren't named, such as most elements' outer s, or in no orbital, as between the atoms. Most metals' empty p shells aren't projected on, so their neighbours' counts and shares take in part of that weight.", "The d shell of Tb is wide enough to take in part of the neighbours' states, so its weight in the filled states and at the Fermi level can be too high.", "These states are calculated without spin–orbit coupling, which would split In 5p.", "The remaining notes are on the crystal's structure and ground state.", "Tb is calculated as trivalent, with its 4f electrons held in the core, so their moment and levels are left out. Its PAW file is pslibrary's, regenerated with an added f projector that was set by agreement with VASP."], "values": {"filled_shells": {"Tb 5d": {"electrons_per_atom": 2.2, "centre_eV": -2.05, "lower_mark_eV": -5.2, "upper_mark_eV": -0.4}, "Ni 3d": {"electrons_per_atom": 8.9, "centre_eV": -1.93, "lower_mark_eV": -2.5, "upper_mark_eV": -1.2}, "In 5s": {"electrons_per_atom": 1.1, "centre_eV": -5.85, "lower_mark_eV": -7.4, "upper_mark_eV": -3.0}, "In 5p": {"electrons_per_atom": 2.3, "centre_eV": -2.15, "lower_mark_eV": -5.1, "upper_mark_eV": -0.5}}, "states_at_the_fermi_level_per_eV_per_atom": 0.65, "mean_states_per_eV_per_atom_in_ranges_from_the_fermi_level": {"−1.5 to 0 eV": 0.72, "−0.3 to 0 eV": 0.49, "0 to 0.3 eV": 0.59, "0 to 1.5 eV": 0.62}, "shares_at_the_fermi_level_percent": {"Tb 5d": 59, "In 5p": 22, "Ni 3d": 8, "In 5s": 2, "the rest": 9}, "states_at_the_fermi_level_per_eV_per_atom_of_its_element": {"Tb 5d": 0.84, "Ni 3d": 0.29, "In 5s": 0.03, "In 5p": 0.39}}, "structure": {"cell": {"a": 7.952, "b": 17.916, "c": 3.603}, "sites": [["Tb", "2a", 0, 0, 0], ["Tb", "4g", 0.116, 0.4127, 0], ["Tb", "4g", 0.2456, 0.2225, 0], ["Ni", "4h", 0.0232, 0.3046, 0.5], ["In", "4h", 0.0706, 0.8479, 0.5], ["In", "4h", 0.2077, 0.5709, 0.5]], "relaxed_in": "r²SCAN", "starting_structure": "a calculated one from the Materials Project"}, "ground_state": {"method": "r²SCAN", "program": "our DFT code", "energy_above_hull_meV_per_atom": 3, "magnetic_order_without_4f_moments": "none"}, "notes_on_the_results": {"notes": ["Within 1.5 eV of the Fermi level the density of states, per eV and atom and averaged over about 0.1 eV, is highest (1.13) at −1.35 eV. It stays above half of that from −2.83 to −0.63 eV, which reaches beyond those 1.5 eV. Within 1.5 eV of the Fermi level it is lowest (0.44) at −0.20 eV."]}, "run_times": {"this_property": ["Our DFT code, r²SCAN single point with density of states (22 atoms, 150 k-points, 648-point k-mesh for the density of states): 2.4 min on 16 vCPUs (AMD EPYC)."]}}